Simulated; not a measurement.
{"formula": "Na2CuP", "space_group": "Cmcm", "property": "lattice thermal conductivity", "of": {"temperature_K": 600}, "method": {"name": "the phonons' Boltzmann equation with three-phonon, four-phonon and isotope scattering, and wave-like tunnelling between branches, on forces from r²SCAN", "program": "The DFT code, phono3py 4.13 and FourPhonon 1.3, with our own scripts for the force constants", "known_error": "In our tests near 300 K, some in PBEsol, crystals that were too anharmonic for this method or had imaginary modes came out at 0.3 to 4 times the measured value."}, "notes": ["Wavevectors q are in the reciprocal axes of the conventional cell."], "caution": "Some of these results are doubtful; see the notes after them.", "structure": {"cell": {"a": 8.632, "b": 6.928, "c": 5.186}, "sites": [["Na", "8g", 0.1728, 0.3573, 0.25], ["Cu", "4a", 0, 0, 0], ["P", "4c", 0, 0.7398, 0.25]], "relaxed_in": "r²SCAN", "starting_structure": "a measured one from the Crystallography Open Database"}, "values": {"conductivity_W_per_m_K": null}, "ground_state": {"method": "r²SCAN", "program": "dft", "energy_above_hull_meV_per_atom": 0, "magnetic_order": "none"}, "notes_on_the_results": {"notes": ["The conductivity isn't settled, since in displacements as large as thermal motion's at 600 K the cubic forces are 34.2% of the harmonic ones, and we trust force constants of the lattice at rest only up to 30%. Its phonons' widths are on average 6.1% of their frequencies. The fitted force constants give no imaginary phonon.", "The solution itself came to 1.52 W/(m K), as a mean over directions. That and the figures below may be far off, and count as no values. In our tests, crystals that were too anharmonic mostly came out at 0.4 to 0.9 times their measured conductivities, but CuI at 4 times. The force constants were fitted to the forces in 140 randomly displaced supercells, with Born charges found by perturbation theory with r²SCAN.", "By direction, the solution came to 1.40 W/(m K) along a, 1.26 along b and 1.89 along c.", "The heat capacity is 2.10 MJ/(m³ K). In displacements as large as classical thermal motion's, the cubic forces are 34% of the harmonic ones. The strongest bonds set that figure, which says little of a loosely held atom. Over all the modes, most of which carry little heat, the phonons' widths are on average 6.1% of their frequencies. Four-phonon collisions make 19% of the scattering of those that carry the heat.", "Half of the heat is carried by phonons below 65 cm⁻¹, and nine tenths below 155, in a spectrum that reaches 396. Half is carried by free paths of over 5.2 nm, in modes that hold 2.2% of the heat capacity. Half is carried by phonons that are faster than 2.4 km/s, and half by those that live longer than 1.9 ps. These medians follow whichever modes still carry the heat, so more scattering can raise them.", "By frequency, in steps of 20 cm⁻¹ from zero, the shares of the heat are 4, 20, 21, 20, 11, 5, 6, 4, 3 and 2%, with 4% above 200. By branch, counted from the lowest at each wavevector, the first 6 carry 24, 27, 24, 2, 1 and 1%, and the other 18 together 21%.", "These are the 8 modes with the largest shares of the heat on this mesh of 1,386 wavevectors, each with its number of equivalent wavevectors, its frequency, speed and lifetime, and their joint share: branch 2 at q = (1/7, 1/9, 1/11), ×8, 31 cm⁻¹, 3.8 km/s, 6.8 ps, 1.7%; branch 3 at q = (1/7, 1/9, 1/11), ×8, 46 cm⁻¹, 4.9 km/s, 4.1 ps, 1.7%; branch 3 at q = (1/7, 0, 0), ×2, 28 cm⁻¹, 4.9 km/s, 10 ps, 1.4%; branch 3 at q = (0, 1/9, 0), ×2, 27 cm⁻¹, 5.0 km/s, 10 ps, 1.4%; branch 3 at q = (0, 1/9, 1/11), ×4, 44 cm⁻¹, 5.2 km/s, 4.7 ps, 1.3%; branch 2 at q = (0, 0, 1/11), ×2, 22 cm⁻¹, 3.7 km/s, 15 ps, 1.2%; branch 2 at q = (0, 1/9, 0), ×2, 20 cm⁻¹, 3.6 km/s, 17 ps, 1.2%; branch 1 at q = (1/7, 0, 1/11), ×4, 24 cm⁻¹, 3.4 km/s, 9.3 ps, 1.1%. The modes nearest Γ also stand for the longer waves that the mesh misses, so their shares, and those of the lowest frequencies, depend on the mesh. The four-phonon rates are sampled at random, so the lifetime and share of a mode that is scattered mostly that way can be far off.", "It would be 25% higher without four-phonon scattering, the same with one isotope of each element, and 1% lower by relaxation times, which treat every collision as resisting the flow. Tunnelling between modes gives 18% of it, or 0.27 W/(m K), which is left out of the shares of the heat above. Our own correction for the longest sound waves, which phono3py's mesh samples poorly, gives 7% of the conductivity. In grains of 100 nm, whose walls scatter every phonon, it is 1.39 W/(m K), or 91% as much. That includes 0.27 W/(m K) of tunnelling, which was calculated again with the walls' scattering added to the modes' widths. Of the heat in those grains, tunnelling aside, half is carried below 69 cm⁻¹ and nine tenths below 161, and the lowest three branches carry 72%. With tunnelling, the conductivity within such a grain is 1.28 W/(m K) along a, 1.13 along b and 1.76 along c. Tunnelling isn't calculated again for the mean values without four-phonon scattering and with one isotope of each element, but is held at 0.27 W/(m K).", "By the fitted force constants, the lowest optical mode at Γ is 108 cm⁻¹, moving the atoms mostly along a, with 99% of its kinetic energy on Cu; and the lowest mode of the waves that double the cell, at the zone-boundary point q = (1, 0, 0), is 63 cm⁻¹, moving the atoms mostly along b, with 63% of its kinetic energy on Cu, 26% on P and 11% on Na. A mode can be low because its atoms are heavy, so these shares needn't show which atom is held most loosely.", "At 600 K its phonons are strongly damped. Heat then also shifts their frequencies, which is left out, and can change the value by a third or more.", "A separate calculation of its harmonic spectrum, by frozen waves, found no imaginary mode at its own wavevectors.", "The remaining notes are on the crystal's structure and ground state.", "At its size, the gap in r²SCAN is typically 20 to 40% too narrow, by our tests, and can be under half the real one."]}, "run_times": {"this_property": ["Drawing of randomly displaced supercells: 1 s on 4 vCPUs (AMD EPYC).", "r²SCAN single point, 52 runs: from 8 s (40 atoms, 9 k-points) to 24 s (40 atoms, 24 k-points) on 16 vCPUs, summing to 11 min.", "r²SCAN single point, 92 runs: from 11 s (24 atoms, 9 k-points) to 35 s (40 atoms, 8 k-points) on 4 vCPUs (AMD EPYC), summing to 37 min.", "r²SCAN DFPT permittivity and Born charges with their ground state (8 atoms, 144 k-points, 480-point k-mesh for the density and further k-points of its own for the field's response): 27 s on 16 vCPUs (AMD EPYC).", "phono3py and FourPhonon, phonon Boltzmann transport with three-phonon scattering and randomly sampled four-phonon processes, after a fit of force constants to given forces (8 atoms, 1,386 three-phonon q-points): 4.9 min on 16 vCPUs (AMD EPYC).", "Together these used 6.8 vCPU-hours."]}}